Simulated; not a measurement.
{"formula": "Ag2BeSnS4", "space_group": "I-4", "property": "point defect", "of": {"defect": "N on S's site"}, "method": {"name": "DD-RSH-CAM supercell at one k-point, with the atoms held where r²SCAN left them after a search in PBEsol, and corrected for its size", "program": "VASP 6.6.1, with our DFT code for the band gap and the permittivities, and pydefect 0.10.1 for the correction", "known_error": "Four deep acceptors' levels were 0.4 to 1.2 eV deeper than measured."}, "notes": ["Charges from +1 to −1 were calculated, in a supercell of 48 atoms whose images lie 10.4 Å apart. There, at one mean-value k-point, away from Γ, VASP relaxed nine defect structures with PBEsol, and then, with r²SCAN, the best at each charge that the defect held. A relaxation stops, often at its first step in the second functional, once it is predicted to gain under 4 meV more in the first or 8 meV in the second, and that gain is counted. One that runs out of steps may have up to 50 meV left. The size correction (after Kumagai and Oba) uses a static permittivity of 9.5 to 9.7 by axis.", "Only the nearest neighbours are listed, so longer bonds may be left out.", "The remaining notes are on the crystal's structure and ground state.", "r²SCAN puts Cu's and Ag's filled d levels too high, so such a compound's gap is typically 0.6 to 1.1 eV too narrow, and can close."], "values": {"host_band_gap_eV": 2.52, "stable_charges": [0, -1], "transition_levels": [{"charges": "0/-1", "above_valence_band_eV": 0.93, "below_conduction_band_eV": 1.59}]}, "structure": {"cell": {"a": 5.734, "c": 10.32}, "sites": [["Ag", "2a", 0, 0, 0], ["Ag", "2c", 0, 0.5, 0.25], ["Be", "2b", 0, 0, 0.5], ["Sn", "2d", 0, 0.5, 0.75], ["S", "8g", 0.2079, 0.2273, 0.6133]], "relaxed_in": "r²SCAN", "starting_structure": "a calculated one from the Alexandria database"}, "ground_state": {"method": "r²SCAN", "program": "our DFT code", "energy_above_hull_meV_per_atom": 2, "magnetic_order": "none"}, "notes_on_the_results": {"notes": ["VASP then ran DD-RSH-CAM on two of the defect's structures and on the perfect cell, with the atoms held. Those are the states that were stable in r²SCAN or might become so, and the hybrid hasn't tested any other charge. The valence-band top is the perfect cell's highest level, moved by r²SCAN's step from its k-point to the true top, and the gap of 2.5 eV is DD-RSH-CAM's by our DFT code. These values leave out spin–orbit coupling, which hardly changes the ground state's gap. DD-RSH-CAM's share of exact exchange falls from 100% at short range to 15% at long range, which is the inverse of the crystal's electronic permittivity, and is half way between at 0.4 Å.", "As the Fermi level rises through the gap, the defect's charge goes from 0 to −1. (0/−1) lies 0.93 eV above the valence-band top and 1.59 eV below the conduction-band bottom. No positive state was found to be stable in the gap.", "Counting from the valence-band top, the study from r²SCAN's energies, in HSE06's gap of 2.1 eV, has (0/−1) at 0.76 eV. That puts (0/−1) 1.32 eV below HSE06's conduction-band bottom.", "At a charge of −1, it has 1 Be at 1.62 Å, 1 Sn at 2.00 Å and 2 Ag at 2.26 Å, where S had 1 Be at 2.12 Å, 1 Sn at 2.42 Å and 2 Ag at 2.56 Å. At a charge of 0, with one unpaired electron and 57% of the atoms' spin on one N, it has 1 Be at 1.65 Å, 1 Sn at 2.06 Å and 2 Ag at 2.24 Å, where S had 1 Be at 2.12 Å, 1 Sn at 2.42 Å and 2 Ag at 2.56 Å."]}, "run_times": {"this_property": ["Our DFT code, r²SCAN DFPT permittivity and Born charges with their ground state (8 atoms, 128 k-points, further k-points of its own for the field's response): 26 s on 16 vCPUs (AMD EPYC).", "Our DFT code, RPA@r²SCAN dielectric matrix at one q-point with its ground state (8 atoms, 4 k-points, 708 empty bands, 150 eV screening cutoff): 12 s on 16 vCPUs (AMD EPYC).", "Our DFT code, DD-RSH-CAM single point (8 atoms, 5×5×5 k-mesh): 62 s on 16 vCPUs (AMD EPYC).", "Our DFT code, DD-RSH-CAM's screened stand-in single point with band energies (8 atoms, 5×5×5 k-mesh, bands at 3 k-points): 88 s on 16 vCPUs (AMD EPYC).", "Our DFT code, r²SCAN single point (8 atoms, 4×4×4 k-mesh): 7 s on 4 vCPUs (AMD EPYC).", "Our DFT code, HSE06 single point with band energies (8 atoms, 5×5×5 k-mesh, bands at 3 k-points): 65 s on 16 vCPUs (AMD EPYC).", "Our DFT code, r²SCAN single point with band energies (8 atoms, 5×5×5 k-mesh, bands at 4 k-points): 8 s on 4 vCPUs (AMD EPYC).", "Our DFT code, r²SCAN DFPT Γ-point phonons, permittivity and Born charges with their ground state (8 atoms, 128 k-points, further k-points of its own for the field's response): 47 s on 16 vCPUs (AMD EPYC).", "pydefect, finite-size charge corrections, 15 runs: 2 to 3 s each on 4 vCPUs (AMD EPYC), summing to 32 s.", "Its runs, timed or not, include those on the perfect crystal, and the semilocal search for the defect's structures."]}}